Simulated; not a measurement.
{"fragment": "CH2CCH", "formula": "C3H3", "face": "θ-CuAl₂(001)", "about": "Part of a network of reactions for the thermal atomic layer deposition of CuAl2 on itself. The slab was cut from the crystal at rev-vdW-DF2's lattice (a = 6.044, c = 4.870 Å), and is 7.1 Å thick, with its lowest 55% of atoms held and Al outermost. In rev-vdW-DF2 it had the lowest surface energy of 29 endings of 9 low-index faces that aren't polar, each in its smallest cell, at chemical potentials midway between those of the film's equilibria with its two neighbouring solids. In rev-vdW-DF2's tests of this slab with Cl, CO and an adatom, a finer k-mesh than the energies' moved an energy of adsorption by up to 0.07 eV (5.8%), a wider cell (where the site was the same) by 0.02 eV (1.8%), and more held layers by 0.10 eV (8.0%), where the percentages are of those energies' mean size. The film is taken to be this form of the crystal, though it may grow in another, or be amorphous.", "method": "Plane-wave PAW DFT. rev-vdW-DF2 made the structures and vibrations, from starts that learned potentials proposed, and r²SCAN+rVV10, optB88-vdW and RPBE are single points on those structures. optB88-vdW is close kin to rev-vdW-DF2, so their agreement shows little, and RPBE has no dispersion, so it binds large fragments too weakly. A star marks what is adsorbed. Each fragment is alone in its cell on a clean face, where a film that grows is crowded and rough. Energies are electronic, with no zero-point energy unless they say so. The slab is Al64Cu24, with its lowest 48 atoms held, in a cell of 1.46 nm² by 25 Å, with a dipole correction. Its k-mesh is 3×3 for structures and 3×3 for energies, which are extrapolated from a Gaussian smearing of 0.2 eV. Each energy had a search for lower electronic states. rev-vdW-DF2's also tested for a magnet, and the other methods have spin only where it found one. Free molecules and solids were relaxed in rev-vdW-DF2 too, in cells and meshes of their own, and each method has one cutoff for them and the slab. Atoms count as bonded within 1.22 times the sum of their covalent radii plus 0.1 Å, and hollows of different stacking aren't told apart. Wavenumbers are with the slab held still, so by the reduced mass the stretch of a bond to one of its atoms is too low, by up to about half where that atom is much the lighter.", "search": "The learned potential PET-MAD relaxed 112 starts, which were made by docking it at random sites. It then tried 64 changes to the lowest. Another learned potential relaxed 144 more starts. DFT relaxed 2 of the proposed structures.", "known_errors": ["Against 9 binding energies of H, O and small molecules on Ru, Rh and Ir, derived from measurements, the mean absolute error was 0.33 eV (29% of the mean size) in rev-vdW-DF2, 0.49 (43%) in r²SCAN+rVV10, 0.33 (29%) in optB88-vdW and 0.29 (25%) in RPBE. In rev-vdW-DF2, all of them were too strong. RPBE's error is mostly that of NH₃ and two alkanes, which it binds too weakly or not at all. In rev-vdW-DF2, 7 differences between them of over 0.2 eV (0.61 on average) were 25% off, and 100% had the right sign. So rev-vdW-DF2 missed our pass mark (0.2 eV and 25%, with differences under 50% off and 85% right in sign). Trends between faces are barely tested. No measured case had a halogen, a precursor or a large ligand, or was on Mo or a compound.", "A random 75 early fragments were searched again, about three times as hard and from another seed. In rev-vdW-DF2 that found a state over 0.1 eV lower (3% of a mean formation energy) in 6 of them, by at most 0.8 eV. The larger ones among them had had about 50 to 65 starts on PET-MAD, where later ones have 112."], "formation_energy_eV": {"reaction": "3 CH4(g) → CH2CCH* + 4.5 H2(g)", "rev-vdW-DF2": 2.93, "r²SCAN+rVV10": 3.3, "optB88-vdW": 2.77, "RPBE": 3.74, "range": "0.97 eV, 30% of their mean size (0.53 eV without RPBE)", "signs": "agree"}, "in_rev-vdW-DF2": {"bonded": "C to 2 Al; C to 1 Al (×2)", "bonds_to_the_slab_Å": {"C1–Al(s)": [2.06, 2.11], "C3–Al(s)": [2.0], "C4–Al(s)": [2.12]}, "own_bonds_Å": {"C1–H2": 1.11, "C1–C3": 1.41, "C3–C4": 1.45, "C4–H5": 1.1, "C4–H6": 1.1}, "bader_charge_e": -2.29, "bader_charges_e": {"C1": -1.1, "H2": 0.01, "C3": -0.69, "C4": -0.53, "H5": 0.02, "H6": 0.01}, "work_function_eV": {"clean": 4.06, "with_it": 4.03}, "largest_move_of_a_slab_atom_Å": 0.68, "poses_and_their_eV_above_it_on_the_structures_mesh": [["C to 2 Al; C to 1 Al (×2)", 0.0], ["C to 2 Al; C to 1 Al", 0.19]], "structure_Å": "C1 0.00 0.00 1.58; H2 -0.57 -0.56 2.36; C3 -0.13 1.41 1.58; C4 -1.19 2.19 2.17; H5 -0.90 3.19 2.51; H6 -1.86 1.68 2.88; Al(s) -1.25 -0.16 -0.10; Al(s) 1.42 -0.92 0.41; Al(s) 1.04 2.27 0.21; Al(s) -2.19 2.80 0.39"}, "run_times": ["a search for a fragment's poses with the learned potential PET-MAD (94 atoms): 527 s on 16 vCPUs (AMD EPYC).", "relaxations with a learned potential, and not DFT (94 atoms): 28 s on one shared H100.", "rev-vdW-DF2 relaxation of a slab, 3 runs (88 to 94 atoms): 45 to 160 s each on 16 vCPUs (AMD EPYC).", "rev-vdW-DF2 single point on a slab, with a search for lower electronic states, 3 runs (88 to 94 atoms): 29 to 369 s each on 16 vCPUs (AMD EPYC, Intel Xeon).", "r²SCAN+rVV10 single point on a slab, with a search for lower electronic states, 2 runs (88 to 94 atoms): 112 to 216 s each on 16 vCPUs (AMD EPYC).", "optB88-vdW single point on a slab, with a search for lower electronic states, 2 runs (88 to 94 atoms): 32 to 87 s each on 16 vCPUs (AMD EPYC).", "RPBE single point on a slab, with a search for lower electronic states, 2 runs (88 to 94 atoms): 33 to 34 s each on 16 vCPUs (AMD EPYC).", "rev-vdW-DF2 force constants of an adsorbate by finite differences in the DFT code (94 atoms): 895 s on 16 vCPUs (AMD EPYC)."]}